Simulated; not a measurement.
{"formula": "BaIrSb2", "space_group": "R-3m", "property": "orbital make-up of the electronic states", "method": {"name": "r²SCAN+rVV10, with Löwdin's projections of the states", "program": "our DFT code", "known_error": "In our tests on 61 crystals, our DFT code and VASP agreed within 0.05 eV on a centre and 1 point on a share nine times in ten, but another choice of orbitals often changes a share by 10 to 60% of itself, and typically moves a centre by 0.1 eV, or by 0.3 for an early metal's d and 0.7 for a metal's p."}, "notes": ["Our DFT code projects the states on free atoms' orbitals, made orthogonal by Löwdin's method, and our own script averages over energy, so counts and shares are approximate.", "A shell's centre is the mean energy of the middle 80% of its filled states, over all its element's atoms, and its marks are the means around their 10% and 90% points. Its count includes its share of the bonds, so a formally empty shell has one too.", "Energies are from the Fermi level, and states are counted down to −12 eV, or −17 for Ba 5p, Sb 5s and Sb 5p. A shell may have gaps between its marks, so its centre is a mean and needn't be a level. Weight in a distant band can pull a mark far out, and the centre too.", "Densities of states are of both spins, and are converged to about 5%, except beside narrow peaks and in dips. Those at the Fermi level are averaged over about 0.1 eV, so beside a steep edge they take in its tail.", "The rest of the states lies in shells that aren't named, such as most elements' outer s, or in no orbital, as between the atoms. Most metals' empty p shells aren't projected on, so their neighbours' counts and shares take in part of that weight.", "The empty d shell of Ba is projected on for the shares, and not for the counts.", "The d shell of Ba is wide enough to take in part of the neighbours' states, so its weight at the Fermi level can be too high.", "These states are calculated without spin–orbit coupling, which would split Ba 5p, Ir 5d and Sb 5p."], "caution": "The crystal's structure or ground state is in some doubt; see the notes after the results.", "values": {"filled_shells": {"Ba 5p": {"electrons_per_atom": 6.0, "centre_eV": -13.89, "lower_mark_eV": -14.2, "upper_mark_eV": -13.0}, "Ir 5d": {"electrons_per_atom": 8.3, "centre_eV": -2.57, "lower_mark_eV": -4.9, "upper_mark_eV": -1.0}, "Sb 5s": {"electrons_per_atom": 1.7, "centre_eV": -9.67, "lower_mark_eV": -11.8, "upper_mark_eV": -5.5}, "Sb 5p": {"electrons_per_atom": 3.7, "centre_eV": -3.27, "lower_mark_eV": -6.8, "upper_mark_eV": -0.7}}, "states_at_the_fermi_level_per_eV_per_atom": 0.33, "mean_states_per_eV_per_atom_in_ranges_from_the_fermi_level": {"−1.5 to 0 eV": 0.67, "−0.3 to 0 eV": 0.41, "0 to 0.3 eV": 0.36, "0 to 1.5 eV": 0.25}, "shares_at_the_fermi_level_percent": {"Sb 5p": 49, "Ba 5d": 24, "Ir 5d": 18, "Sb 5s": 2, "the rest": 8}, "states_at_the_fermi_level_per_eV_per_atom_of_its_element": {"Ba 5d": 0.31, "Ir 5d": 0.23, "Sb 5s": 0.014, "Sb 5p": 0.32}}, "structure": {"cell": {"a": 4.383, "c": 19.425}, "sites": [["Ba", "3a", 0, 0, 0], ["Ir", "3b", 0, 0, 0.5], ["Sb", "6c", 0, 0, 0.2179]], "relaxed_in": "r²SCAN+rVV10", "starting_structure": "a calculated one from the Alexandria database"}, "ground_state": {"method": "r²SCAN+rVV10", "program": "our DFT code", "energy_above_hull_meV_per_atom": 90, "magnetic_order": "none"}, "notes_on_the_results": {"notes": ["Within 1.5 eV of the Fermi level the density of states, per eV and atom and averaged over about 0.1 eV, is highest (0.89) at −1.15 eV. It stays above half of that from −2.33 to −0.18 eV, which reaches beyond those 1.5 eV. Within 1.5 eV of the Fermi level it is lowest (0.056) at +0.95 eV.", "The remaining notes are on the crystal's structure and ground state.", "The crystal lies 90 meV per atom above another structure of this formula, one from OQMD in space group Cmcm."]}, "run_times": {"this_property": ["Our DFT code, r²SCAN+rVV10 single point with density of states, 2 runs (4 atoms, 10×10×10 k-mesh, 18×18×18 k-mesh for the density of states): 23 to 27 s each on 16 vCPUs (Intel Xeon).", "Of these, the runs added for the analysis of the shells (methods run: r²SCAN+rVV10) used 6.1 vCPU-minutes.", "Of these, the runs added for the analysis of the Fermi level (methods run: r²SCAN+rVV10) used 7.2 vCPU-minutes.", "A calculation may also rest on runs that weren't added for it."]}}